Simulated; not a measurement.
{"formula": "SrBi2Nb2O9", "space_group": "Cmc2_1", "property": "point defect", "of": {"defect": "O vacancy", "site": ["O", "4a", 0, 0.297, 0.4636]}, "method": {"name": "r²SCAN supercell at one k-point, searched from several starting structures in PBEsol, relaxed in VASP, given its energies by single points in our DFT code, corrected for its size, and set against HSE06's band edges", "program": "VASP 6.6.1 for the supercells' structures, with our DFT code for their energies, our DFT code for the band edges and the permittivity, and pydefect 0.10.1 for the correction", "known_error": "Seven anion vacancies' levels were 0.6 eV from measured ones on average; formation energies were 0.5 eV off for Schottky and Frenkel pairs, nearly all in halides, and a like calculation of neutral oxygen vacancies was 0.8 eV off. All those tests but the oxygen vacancies' had VASP's energies for the supercells, and not our DFT code's. The cells weren't relaxed again in our DFT code, which would usually change the energies only slightly."}, "notes": ["Charges from +2 to 0 were calculated, in a supercell of 112 atoms whose images lie 11.2 Å apart. There, at one mean-value k-point, away from Γ, VASP relaxed seven defect structures with PBEsol, and then, with r²SCAN, the best at each charge that the defect held. A relaxation stops, often at its first step in the second functional, once it is predicted to gain under 4 meV more in the first or 8 meV in the second, and that gain is counted. One that runs out of steps may have up to 50 meV left. The size correction (after Kumagai and Oba) uses a static permittivity of 49 to 185 by axis. Of three sites it is on the one that is lowest at a charge of +2, by 0.18 and 0.83 eV in PBEsol. Its other charges were started only there, and on another site its levels may differ. Of the five sites that O has, only three were calculated.", "In such a compound of Bi and Nb, HSE06's gap may be too wide as well as too narrow, and the levels' depths err with it. The edges' error also passes into the formation energies of charged states, and of those with a shallow or localised carrier."], "caution": "Some of these results are doubtful; see the notes after them.", "structure": {"cell": {"a": 24.981, "b": 5.573, "c": 5.591}, "sites": [["Sr", "4a", 0, 0.25, 0], ["Bi", "8b", 0.1998, 0.2188, 0.078], ["Nb", "8b", 0.0835, 0.2504, 0.4966], ["O", "4a", 0, 0.297, 0.4636], ["O", "8b", 0.0675, 0.0188, 0.7378], ["O", "8b", 0.0847, 0.4754, 0.1987], ["O", "8b", 0.1567, 0.1833, 0.4613], ["O", "8b", 0.2501, 0.479, 0.2829]], "relaxed_in": "r²SCAN", "starting_structure": "a calculated one from the Materials Project"}, "values": {"host_band_gap_eV": 3.64, "stable_charges": [2, 1, 0], "further_charges_may_be_stable": true, "transition_levels": [{"charges": "+2/+1", "above_valence_band_eV": 3.38, "below_conduction_band_eV": 0.26}, {"charges": "+1/0", "above_valence_band_eV": null, "below_conduction_band_eV": null}], "formation_energy_with_fermi_level_at_valence_band_top_eV": {"+2": -4.07, "+1": -0.69, "0": null}, "formation_energy_with_fermi_level_in_mid_gap_eV": -0.43, "growth_for_these_energies": {"favours_the_defect": "most", "chemical_potentials_from_elements_at_0_K_eV": {"O": -2.25}, "in_equilibrium_with": ["elemental Bi", "solid SrNb₂O₆ from the Materials Project"]}, "opposite_growth": {"chemical_potentials_from_elements_at_0_K_eV": {"O": -1.1}, "in_equilibrium_with": ["O₂ gas at 1000 K and 1 bar"], "adds_to_formation_energy_eV": 1.15}, "unpaired_electrons": {"+2": 0, "+1": 1}}, "ground_state": {"method": "r²SCAN", "program": "our DFT code", "energy_above_hull_meV_per_atom": 0, "magnetic_order": "none"}, "notes_on_the_results": {"notes": ["Aligned by the mean electrostatic potential, HSE06's valence-band top lies 0.58 eV below r²SCAN's, and its conduction-band bottom 0.26 eV above r²SCAN's, whose gap is 2.80 eV with the supercell's settings. These values leave out spin–orbit coupling, which widens the ground state's gap by 0.02 eV. Unless it is said below, a deep level stays put while those edges move, so its depth changes by that edge's shift.", "The formation energies and levels are from single points in our DFT code with r²SCAN, at the same k-point, on the structures that VASP relaxed: the perfect cell's and the defect's at charges of +2 and +1, and also as the trapped electron distorts it. The elements' energies are our DFT code's too, as the chemical potentials are. The structures, the spins, the orbitals that decide which states count, the band masses and the relaxation that follows a capture are VASP's. So are r²SCAN's own gap and band edges above.", "The level (+1/0) isn't given: a further electron may well be held like the one before it, but this method can't show how deeply. It isn't known whether the defect can turn negative. At a charge of +1 the electron has a wide orbital made of the band's own states, so that electron's energy is counted from the conduction-band bottom, and moves with it from r²SCAN to HSE06.", "At a charge of +2, its 2 nearest Nb (at first 2.11 Å away) move about 0.2 Å outwards, and its nearest Sr (at first 2.53 Å away) moves about 0.05 Å outwards. At a charge of +1, with one unpaired electron and 87% of the atoms' spin on eight Nb, its 2 nearest Nb (at first 2.11 Å away) move about 0.2 Å outwards, and its nearest Sr (at first 2.53 Å away) moves about 0.05 Å outwards.", "The following capture's numbers are only for information, and aren't settled, since a carrier has a wide orbital, which so small a cell confines. At a charge of +1 the defect can capture a hole from the valence-band top, which frees 3.38 eV. The atoms then move, by 2.9 amu^½ Å in mass-weighted distance, and give 0.39 eV to phonons, so the emission peaks at 2.99 eV. Of that relaxation, 0.21 eV is the correction for the cell's size, mostly for the ions' polarisation beyond it. The motion and its forces are only those within the cell. By the forces that set off that motion, the phonons' mean energy is 48 meV, and so the Huang–Rhys factor is 8.1. That makes the band 0.32 eV wide at half its height in the cold, and 0.38 eV at 300 K. The two states' parabolas cross 5.7 eV up, which is the classical barrier to capture without light. Any error in HSE06's gap passes into these energies.", "These numbers aren't settled, and are only for information. With the Fermi level at the valence-band top, the formation energy came out at 2.95 eV or less at a charge of 0. A bound isn't a run's energy, but that of the next charge with a weakly bound carrier added.", "O₂ is taken as no richer than at 1000 K and 1 bar, and all else is at 0 K. With the Fermi level less than 2.04 eV above the valence-band top its energy is below zero, so it would form until it had pushed the Fermi level back.", "The remaining notes are on the crystal's structure and ground state.", "Without spin–orbit coupling, a wide gap in r²SCAN of an oxide of Bi is typically within about 10% of the measured edge of absorption."]}, "run_times": {"this_property": ["Our DFT code, r²SCAN single point (28 atoms, 36 k-points): 16 s on 4 vCPUs (Intel Xeon 6975P-C).", "Our DFT code, HSE06 single point (28 atoms, 36 k-points): 2.2 min on 16 vCPUs (AMD EPYC).", "Our DFT code, HSE06 single point with band energies (28 atoms, 36 k-points, bands at 1 k-point): 3.3 min on 16 vCPUs (AMD EPYC).", "Our DFT code, r²SCAN single point with band energies (28 atoms, 72 k-points, bands at 4 k-points): 15 s on 16 vCPUs (AMD EPYC).", "Our DFT code, r²SCAN DFPT Γ-point phonons, permittivity and Born charges with their ground state (28 atoms, 48 k-points, further k-points of its own for the field's response): 3.0 min on 16 vCPUs (AMD EPYC).", "pydefect, finite-size charge corrections, 13 runs: 3 to 5 s each on 4 vCPUs (AMD EPYC), summing to 47 s.", "Our DFT code, r²SCAN single point, 4 runs (1 k-point): from 46 s (112 atoms) to 4.0 min (111 atoms, spin-polarised, charged cell) on 4 vCPUs (Intel Xeon), summing to 9.7 min.", "Our DFT code, r²SCAN single point with band energies (28 atoms, 72 k-points, bands at 14 k-points): 2.4 min on 4 vCPUs (Intel Xeon).", "Its runs, timed or not, include those on the perfect crystal, and any on an element, but not those behind its hull of competing phases."]}}